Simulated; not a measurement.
{"fragment": "SiH3CH3", "formula": "SiCH6", "face": "Mo₃Si(110)", "about": "Part of a network of reactions for the thermal atomic layer deposition of Mo3Si on itself. The slab was cut from the crystal at rev-vdW-DF2's lattice (a = 4.891 Å), and is 6.7 Å thick, with its lowest 44% of atoms held and Si outermost. In rev-vdW-DF2 it had the lowest surface energy of 15 endings of 5 low-index faces that aren't polar, each in its smallest cell, at chemical potentials midway between those of the film's equilibria with its two neighbouring solids. In rev-vdW-DF2's tests of this slab with Cl, CO and an adatom, a finer k-mesh than the energies' moved an energy of adsorption by up to 0.008 eV (0.5%), a wider cell (where the site was the same) by 0.005 eV (0.3%), and more held layers by 0.05 eV (3.1%), where the percentages are of those energies' mean size.", "method": "Plane-wave PAW DFT. rev-vdW-DF2 made the structures and vibrations, from starts that learned potentials proposed, and r²SCAN+rVV10, optB88-vdW and RPBE are single points on those structures. optB88-vdW is close kin to rev-vdW-DF2, so their agreement shows little, and RPBE has no dispersion, so it binds large fragments too weakly. A star marks what is adsorbed. Each fragment is alone in its cell on a clean face, where a film that grows is crowded and rough. Energies are electronic, with no zero-point energy unless they say so. The slab is Mo48Si24, with its lowest 32 atoms held, in a cell of 1.35 nm² by 25 Å, with a dipole correction. Its k-mesh is 2×2 shifted for structures and 3×3 shifted for energies, which are extrapolated from a Gaussian smearing of 0.2 eV. Each energy had a search for lower electronic states. rev-vdW-DF2's also tested for a magnet, and the other methods have spin only where it found one. Free molecules and solids were relaxed in rev-vdW-DF2 too, in cells and meshes of their own, and each method has one cutoff for them and the slab. Atoms count as bonded within 1.22 times the sum of their covalent radii plus 0.1 Å, and hollows of different stacking aren't told apart. Wavenumbers are with the slab held still, so by the reduced mass the stretch of a bond to one of its atoms is too low, by up to about half where that atom is much the lighter.", "search": "The learned potential PET-MAD relaxed 40 starts, which were made by bringing the free molecule down onto the face, and as that could put its centre on the slab, 24 more that were docked. It then tried 16 changes to the lowest. Another learned potential relaxed 96 more starts. DFT relaxed 2 of the proposed structures.", "known_errors": ["Against 9 binding energies of H, O and small molecules on Ru, Rh and Ir, derived from measurements, the mean absolute error was 0.33 eV (29% of the mean size) in rev-vdW-DF2, 0.49 (43%) in r²SCAN+rVV10, 0.33 (29%) in optB88-vdW and 0.29 (25%) in RPBE. In rev-vdW-DF2, all of them were too strong. RPBE's error is mostly that of NH₃ and two alkanes, which it binds too weakly or not at all. In rev-vdW-DF2, 7 differences between them of over 0.2 eV (0.61 on average) were 25% off, and 100% had the right sign. So rev-vdW-DF2 missed our pass mark (0.2 eV and 25%, with differences under 50% off and 85% right in sign). Trends between faces are barely tested. No measured case had a halogen, a precursor or a large ligand, or was on Mo or a compound.", "A random 75 early fragments were searched again, about three times as hard and from another seed. In rev-vdW-DF2 that found a state over 0.1 eV lower (3% of a mean formation energy) in 6 of them, by at most 0.8 eV. The larger ones among them had had about 50 to 65 starts on PET-MAD, where later ones have 112."], "adsorption_energy_eV": {"reaction": "SiH3CH3(g) → SiH3CH3*", "rev-vdW-DF2": -1.43, "r²SCAN+rVV10": -1.54, "optB88-vdW": -1.3, "RPBE": -0.75, "range": "0.79 eV, 63% of their mean size (0.24 eV without RPBE)", "signs": "agree"}, "formation_energy_eV": {"reaction": "CH4(g) + SiH4(g) → SiH3CH3* + H2(g)", "rev-vdW-DF2": -1.18, "r²SCAN+rVV10": -1.29, "optB88-vdW": -1.06, "RPBE": -0.43, "range": "0.86 eV, 87% of their mean size (0.23 eV without RPBE)", "signs": "agree"}, "desorption": {"about": "Whole, by detailed balance with an ideal gas, assuming that every collision sticks with no barrier, on 15 sites a nm². It may react sooner. The adsorbate's atoms vibrate harmonically on a rigid slab, with imaginary modes and those under 50 cm⁻¹ raised to that, which understates the entropy of what is loosely bound.", "°C": [200, 300, 400], "rev-vdW-DF2_zero_point_change_on_adsorbing_eV": 0.01, "free_energy_of_adsorption_at_10_Pa_eV": {"rev-vdW-DF2": [-0.19, 0.06, 0.31], "r²SCAN+rVV10": [-0.31, -0.06, 0.19], "optB88-vdW": [-0.07, 0.19, 0.44], "RPBE": [0.48, 0.74, 0.99]}, "log10_rate_constant_per_s": {"rev-vdW-DF2": [2.0, 4.6, 6.3], "r²SCAN+rVV10": [0.7, 3.5, 5.4], "optB88-vdW": [3.4, 5.7, 7.3], "RPBE": [9.2, 10.5, 11.4], "range": [8.5, 7.0, 6.0], "range_without_RPBE": [2.7, 2.2, 1.9]}}, "in_rev-vdW-DF2": {"bonded": "Si to 2 Mo and 2 Si; H to 1 Mo (×2)", "bonds_to_the_slab_Å": {"Si5–Mo(s)": [2.67, 2.67], "Si5–Si(s)": [2.77, 2.81], "H6–Mo(s)": [1.82], "H8–Mo(s)": [1.82]}, "own_bonds_Å": {"C1–H2": 1.1, "C1–H3": 1.1, "C1–H4": 1.1, "C1–Si5": 1.89, "Si5–H6": 1.7, "Si5–H7": 1.51, "Si5–H8": 1.71}, "bader_charge_e": -0.31, "bader_charges_e": {"C1": -0.69, "H2": 0.02, "H3": 0.02, "H4": 0.01, "Si5": 2.04, "H6": -0.53, "H7": -0.65, "H8": -0.53}, "work_function_eV": {"clean": 4.7, "with_it": 4.5}, "d_band_centre_of_the_bonded_atoms_when_clean_eV": -0.28, "largest_move_of_a_slab_atom_Å": 0.17, "wavenumbers_cm-1": "82 95 102 195 204 257 531 621 654 684 727 755 881 1104 1158 1232 1392 1399 1516 1547 2054 2937 3014 3021", "structure_Å": "C1 0.00 0.00 3.10; H2 0.00 -0.84 3.81; H3 -0.31 0.91 3.64; H4 1.03 0.14 2.73; Si5 -1.28 -0.35 1.75; H6 -0.78 -1.94 1.39; H7 -2.52 -0.67 2.54; H8 -1.81 1.23 1.39; Mo(s) -0.87 -1.84 -0.43; Mo(s) -1.67 1.15 -0.42; Si(s) -3.29 -0.99 -0.05; Si(s) 0.75 0.30 -0.06"}, "run_times": ["a search for a fragment's poses with the learned potential PET-MAD (80 atoms): 609 s on 16 vCPUs (AMD EPYC).", "relaxations with a learned potential, and not DFT (80 atoms): 16 s on one shared H100.", "rev-vdW-DF2 relaxation of a slab, 3 runs (72 to 80 atoms): 31 to 366 s each on 16 vCPUs (AMD EPYC).", "rev-vdW-DF2 single point on a slab, with a search for lower electronic states, 3 runs (72 to 80 atoms): 15 to 518 s each on 16 vCPUs (AMD EPYC).", "r²SCAN+rVV10 single point on a slab, with a search for lower electronic states, 2 runs (72 to 80 atoms): 108 to 244 s each on 16 vCPUs (AMD EPYC).", "optB88-vdW single point on a slab, with a search for lower electronic states, 2 runs (72 to 80 atoms): 43 to 93 s each on 16 vCPUs (AMD EPYC).", "RPBE single point on a slab, with a search for lower electronic states, 2 runs (72 to 80 atoms): 35 to 153 s each on 16 vCPUs (AMD EPYC, Intel Xeon).", "rev-vdW-DF2 force constants of an adsorbate by finite differences in the DFT code, 2 runs (80 atoms): 491 to 551 s each on 16 vCPUs (AMD EPYC)."]}